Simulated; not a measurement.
{"property": "capture of carriers at a defect's level", "host": "germanium", "formula": "Ge", "space_group": "Fd-3m", "defect": "Au on a site of Ge", "symbol": "Au_Ge", "level": "(+1/0)", "series": ["Capture at the levels of Au_Ge in germanium", "Capture at the (+1/0) level of Au_Ge in germanium, alone and with a neighbouring defect", "Capture at the (+1/0) level of defects on a site of Ge in germanium", "Capture at the (+1/0) level of Au on a group-IV site, in several hosts"], "method": "Every value is calculated by DFT, and not measured, in our plane-wave PAW DFT code. Each is under its method's name: the screened hybrid HSE06; DD-r²SCAN, which is r²SCAN with a share of 1/ε∞ = 0.065 of unscreened exact exchange; the middle-range hybrid HISS; or plain r²SCAN, whose gap is too narrow. The cell has 216 sites, on the measured lattice (at 298 K, doi:10.1107/S0021889875010965), with a shifted 2×2×2 k-mesh and smooth cutoffs centred on 360 eV (HSE06 and HISS) and 420 eV (DD-r²SCAN and r²SCAN). The defect's runs and the band edges take large frozen cores for Ge. Each charge's start came from a search of many sites, shapes and spins in r²SCAN and HSE06. HSE06 relaxed those starts. To find two states that a downhill path joins, one charge's structure is then given the other charge and relaxed. Each method relaxed both states at those spins, and followed each along the line through the minima, with closed shells kept unpolarised. Lower electronic states were searched for at both minima's structures, and not at the other points. The points take a looser SCF tolerance than the default, which moved a test's energy by under 0.2 meV. Where the carrier leaves its orbital on the defect, the difference of the two curves is extended as a straight line. Levels have Kumagai and Oba's correction (Phys. Rev. B 89, 195205), and count from that method's own band edges. Cross-sections follow Alkauskas, Yan and Van de Walle (Phys. Rev. B 90, 075202), on each method's anharmonic curves. All take HSE06's electron–phonon coupling with the bands within 26 meV of the edge, uncorrected for the cell's charge, and a point charge's Sommerfeld factor at HSE06's harmonic mean mass. That analysis is by our own code. There is no spin–orbit coupling, dispersion term, vibrational entropy or narrowing of the gap by vibrations.", "lab_check": {"result": "This kind missed most of the marks that were set before it was compared with measurements. Only its levels passed. The figures are HSE06's, mostly for Si, Ge and GaN, and no gate oxide or silicon nitride was checked.", "levels": "Passed in HSE06 and DD-r²SCAN, and missed in the other two. 55 of 57 were found, and missed by 0.13 eV on average (10% of the gap), and by up to 0.67. DD-r²SCAN's missed by 0.13, HISS's by 0.18 and r²SCAN's by 0.28. Differences within a host missed by 0.14 eV, which is 90% of their mean size, though those over 0.2 eV had the right sign in 93% of pairs. The only three in oxides (Ga₂O₃ and ZnO) were all about 0.4 eV too shallow (34 to 71% of their depth). HSE06's gaps of GaN and AlN are 8% too narrow, and the other hybrids' 5 to 16% too wide. Oxides' gaps may be further off.", "relaxation_energies": "Missed. 20 were too large by 0.17 eV on average (53% of the measured mean), as an offset and not a factor, and the other hybrids' were larger still. In GaN about 0.07 eV of that comes from how the measured ones are defined. Changes within a host were good to 28%, and those over 0.1 eV had the right sign in 96% of pairs. Ten phonon energies were 37% too low, largely as they leave out the ions beyond the cell.", "light": "Missed. All 16 energies were too low, by 0.45 eV on average (17%; DD-r²SCAN's missed by 12% and HISS's by 11%) and by up to 1.3 in ZnO, though changes over 0.2 eV within a host all had the right sign. Ten widths in GaN were within 11% on average, but their order was unreliable.", "cross_sections": "Missed badly. 30 of 44 got a value. The 16 that release under three times their relaxation energy were off by a median factor of 10, and by up to 10⁵. The other 14 were off by a median factor of about 6,000, and by up to 10¹⁰ or more, nearly all too low, as were all 7 at attractive centres.", "barriers": "Missed. The cross-sections' own had a value for only 11, which missed by 0.02 eV on average, or as much as their size. Of the 16 classical barriers on the curves, 8 were under 0.1 eV, and the rest were 0.12 to 2.3 eV. So a high barrier or a small cross-section here doesn't show that the real capture is slow."}, "known_error": "A random sample, of 69 levels of 25 defects, was repeated in HSE06 in a cell about twice as large, at one k-point. In gaps over 2 eV the levels moved by 0.3% of the gap on average, the relaxation energies by 1.5% of their mean and the barriers by 5% of theirs. In narrower gaps those were 1.3%, 7% and 27%, the last mostly in a few cases. Cross-sections typically moved under twofold, but at worst by over 10⁵ (in Ge). By the later, fuller set of those repeats, about one in nine distances between the minima, and one in seven Huang–Rhys factors, moved by 10% or more. Searching 26 crossings in all coordinates changed their barriers by about 20% of their mean, and lowered 5 by over 0.1 eV. In a small cell, VASP's HSE06 repeated 172 sums of the two relaxation energies to 0.3% of their mean in the wider gaps, and to 0.5% in the narrower. In one more it ended in another electronic state, and was 55% higher. A barrier that rests on an extended curve is rough. Searching 47 defects again, with three times the random moves, found a state that was over 0.1 eV lower at 5 of their 154 stable charges (3%), all in oxides.", "definitions": "Q is the mass-weighted distance along the straight line from the higher charge's minimum (x = 0) to the lower's (x = 1). A charge's relaxation energy is its energy at the other's structure above its own minimum. Its phonon energy is from the cell's curvature along Q about that minimum, and its Huang–Rhys factor counts the phonons in its relaxation. A barrier on the curves is the least classical energy at which the two states meet, with the carrier at its band's edge. Tunnelling or a crossing off the line can make a real activation energy far lower, and a repulsive centre's field adds to it. Marcus's is (released − λ)²/4λ, for the mean relaxation energy λ, where the two are within twofold. A capture is inverted if it releases more than the final charge's relaxation energy. Light's energies are vertical ones, between the level and that band's edge. They're given where they lie in the gap and both charges keep the carrier on the defect, and don't show that it glows. A width is at half height, for a Gaussian. It takes one vibration along the line for all those in the cell, and so is narrower than they would give wherever soft and stiff ones both take part. A cross-section is for direct capture by many phonons alone, into one final structure, and is the coefficient over √(3kT/m), with the density-of-states mass. It leaves out capture through excited or hydrogen-like states, other vibrations, Auger capture and light, so a real one can be far larger. The carrier is taken to be in its band, though many oxides trap holes by themselves. A host's atom between the sites, with an empty site beside it, has sometimes just swung aside by about 1 Å, with its bonds whole. A small v is a vacancy.", "notes_with_values_in_HSE06_unless_they_name_another_method": ["Some of these results are doubtful; see the notes after them."], "band_gap_eV": {"HSE06": 0.79, "DD-r²SCAN": 0.7, "HISS": 1.06, "r²SCAN": 0.45}, "level_above_valence_band_eV": {"HSE06": 0.08, "DD-r²SCAN": 0.09, "HISS": 0.13, "r²SCAN": 0.05}, "distance_between_the_minima_u½Å": {"HSE06": 2.39, "DD-r²SCAN": 2.23, "HISS": 2.25, "r²SCAN": 2.42}, "longest_move_of_an_atom_Å": {"HSE06": 0.09, "DD-r²SCAN": 0.08, "HISS": 0.08, "r²SCAN": 0.09}, "states": [{"charge": 1, "net_spin_μB": 0, "structure_in_HSE06": "One Au lies on a 4-fold site of Ge, with 4 Ge at 2.48 Å.", "relaxation_energy_eV": {"HSE06": 0.05, "DD-r²SCAN": 0.03, "HISS": 0.07, "r²SCAN": 0.03}, "phonon_energy_meV": {"HSE06": 9, "DD-r²SCAN": 7, "HISS": 11, "r²SCAN": 6}, "Huang_Rhys_factor": {"HSE06": 5.0, "DD-r²SCAN": 4.1, "HISS": 5.9, "r²SCAN": 5.1}}, {"charge": 0, "net_spin_μB": 1, "structure_in_HSE06": "One Au lies on a 4-fold site of Ge, with 4 Ge at 2.47 Å.", "relaxation_energy_eV": {"HSE06": 0.06, "DD-r²SCAN": 0.04, "HISS": 0.08, "r²SCAN": 0.03}, "phonon_energy_meV": {"HSE06": 8, "DD-r²SCAN": 8, "HISS": 12, "r²SCAN": 8}, "Huang_Rhys_factor": {"HSE06": 6.8, "DD-r²SCAN": 4.8, "HISS": 6.7, "r²SCAN": 4.1}}], "electron_capture": {"reaction": "Au_Ge(+1) + e⁻ → Au_Ge(0)", "centre": "attractive", "energy_released_eV": {"HSE06": 0.71, "DD-r²SCAN": 0.61, "HISS": 0.94, "r²SCAN": 0.39}, "barrier_rests_on_an_extended_curve_in": "HSE06, HISS and r²SCAN", "barrier_on_the_curves_eV": {"HSE06": "over 2.5", "DD-r²SCAN": "not found, as the level stops moving", "HISS": "over 2.5", "r²SCAN": 1.11}, "Marcus's_barrier_eV": {"HSE06": 2.14, "DD-r²SCAN": 2.43, "HISS": "over 2.5", "r²SCAN": 1.05}, "emitted_light_eV": {"HSE06": 0.65, "DD-r²SCAN": 0.58, "HISS": 0.86, "r²SCAN": 0.36}, "its_width_at_0_K_eV": {"HSE06": 0.05, "HISS": 0.07}, "absorbed_light_that_frees_the_carrier_eV": {"HSE06": 0.76, "DD-r²SCAN": 0.65, "HISS": 1.0, "r²SCAN": 0.42}, "doubts_on_the_cross_section": "In HSE06 the capture releases over three times its relaxation energy, where one vibration gives far too little, and other routes usually take over. An attractive centre often captures much faster through its hydrogen-like states.", "direct_multiphonon_cross_section_at_300_K_cm²": {"HSE06": "under 1e-24", "HISS": "under 1e-24", "r²SCAN": "under 1e-24"}, "in_HSE06": {"coupling_eV_per_u½Å": 0.0014, "coupling_taken_at": "Au_Ge(0)", "Sommerfeld_factor_at_300_K": 3.8}}, "hole_capture": {"reaction": "Au_Ge(0) + h⁺ → Au_Ge(+1)", "centre": "neutral", "energy_released_eV": {"HSE06": 0.08, "DD-r²SCAN": 0.09, "HISS": 0.13, "r²SCAN": 0.05}, "barrier_rests_on_an_extended_curve_in": "HSE06, HISS and r²SCAN", "barrier_on_the_curves_eV": {"HSE06": 0.01, "DD-r²SCAN": 0.06, "HISS": 0.02, "r²SCAN": 0.01}, "Marcus's_barrier_eV": {"HSE06": 0.0, "DD-r²SCAN": 0.02, "HISS": 0.01, "r²SCAN": 0.0}, "emitted_light_eV": {"DD-r²SCAN": 0.06, "HISS": 0.06}, "its_width_at_0_K_eV": {"DD-r²SCAN": 0.03}, "absorbed_light_that_frees_the_carrier_eV": {"HSE06": 0.14, "DD-r²SCAN": 0.13, "HISS": 0.2, "r²SCAN": 0.09}, "direct_multiphonon_cross_section_at_300_K_cm²": {"HSE06": 5.5e-14, "DD-r²SCAN": 3.1e-14, "HISS": 2.7e-14, "r²SCAN": 6.4e-14}, "its_range_among_the_hybrids_in_decades": 0.3, "in_HSE06": {"coupling_eV_per_u½Å": 0.016, "coupling_taken_at": "Au_Ge(+1)", "Sommerfeld_factor_at_300_K": 1.0, "coefficient_at_300_K_cm³_per_s": 1e-06, "cross_section_cm²": {"150 K": 8.2e-14, "450 K": 4.1e-14}, "its_activation_energy_near_300_K_eV": -0.02}}, "agreement_between_methods": {"the_level_lies": {"in the gap's lower half": "HSE06, DD-r²SCAN, HISS and r²SCAN"}, "the_lower_barrier_on_the_curves_is": {"the hole's": "HSE06, HISS and r²SCAN"}, "the_electron's_capture_is": {"inverted": "HSE06, DD-r²SCAN, HISS and r²SCAN"}, "the_hole's_capture_is": {"inverted": "HSE06, DD-r²SCAN, HISS and r²SCAN"}, "range_of_λ_among_the_hybrids_as_percent_of_its_mean": 70}, "atoms_in_HSE06": {"orbital_that_takes_the_carrier": "By Löwdin's projections at x = 0.5 and one k-point, which can make like atoms differ, it has 16% on Ge1 (mostly p), 8% on Ge2 (mostly p) and 7% on Au1 (mostly d), and 21% on the half of the atoms that is furthest from the defect.", "bonds_and_near_distances_that_change_most_Å_from_+1_to_0": ["Ge9–Ge1 2.431 → 2.449", "Ge3–Ge10 2.431 → 2.449", "Ge4–Ge8 2.431 → 2.448", "Ge6–Ge3 2.431 → 2.414", "Ge7–Ge1 2.431 → 2.414", "Ge2–Ge5 2.431 → 2.449"], "columns": "atom | place at x = 0, in Å from the defect's middle | move to x = 1, in Å | moments at x = 0 and 1, in μB", "nearest_atoms": ["Au1 | 0.00 0.00 0.00 | 0.00 0.00 0.00 | 0.00 0.15", "Ge1 | -1.54 -1.38 1.38 | 0.03 -0.06 -0.06 | 0.00 0.07", "Ge2 | 1.54 1.38 1.37 | -0.03 0.06 -0.06 | 0.00 0.07", "Ge3 | 1.54 -1.38 -1.38 | -0.03 -0.06 0.06 | 0.00 0.07", "Ge4 | -1.54 1.38 -1.38 | 0.03 0.06 0.06 | 0.00 0.07", "Ge5 | 2.88 -0.01 2.85 | -0.04 0.03 -0.05 | 0.00 0.01", "Ge6 | 2.89 -2.85 0.01 | 0.02 -0.04 0.00 | 0.00 0.02", "Ge7 | -2.88 -2.85 -0.01 | -0.02 -0.04 0.00 | 0.00 0.02", "Ge8 | -2.88 -0.01 -2.85 | 0.04 0.03 0.05 | 0.00 0.01", "Ge9 | -2.89 0.01 2.85 | 0.04 -0.03 -0.05 | 0.00 0.01", "Ge10 | 2.89 0.01 -2.85 | -0.04 -0.03 0.05 | 0.00 0.01"]}, "curves_in_HSE06": {"columns": "x | Q in u½Å | the cell's energy in eV above its own minimum, of Au_Ge(+1) | of Au_Ge(0). Brackets mark a point that the curve leaves out, as one charge's electrons are changing their state there or before it, and a dash one that wasn't obtained.", "points": ["-5.75 | -13.73 | 2.599 | –", "-4.31 | -10.29 | 1.407 | –", "-2.95 | -7.05 | 0.624 | –", "-1.64 | -3.92 | 0.178 | (0.188)", "0.00 | 0.00 | 0.000 | 0.056", "0.25 | 0.60 | 0.003 | 0.032", "0.50 | 1.19 | 0.012 | 0.014", "0.75 | 1.79 | 0.027 | 0.003", "1.00 | 2.39 | 0.045 | 0.000", "2.56 | 6.12 | (0.221) | 0.097", "4.82 | 11.51 | (0.929) | 0.766", "5.96 | 14.23 | – | 1.404", "7.51 | 17.93 | – | 2.598"]}, "host_crystal": {"primitive_cell_Å": ["0.0000 2.8289 -2.8289", "-2.8285 -2.8288 0.0000", "0.0000 2.8289 2.8289"], "supercell_matrix": [[3, 6, 3], [3, 0, 3], [3, 0, -3]], "nearest_image_Å": 17, "means_over_directions_in_HSE06": {"optical_permittivity": 15.36, "static_permittivity": 15.4}, "masses_of_one_band_and_valley_in_HSE06": {"electron": {"density_of_states": 0.21, "harmonic_mean": 0.12}, "hole": {"density_of_states": 0.39, "harmonic_mean": 0.077}}}, "notes_on_the_results": {"notes_with_values_in_HSE06_unless_they_name_another_method": ["In the search for starts Au_Ge(+1) had another spin within 0.1 eV, so its spin is undecided.", "In the search for starts Au_Ge(0) had another spin within 0.1 eV, so its spin is undecided.", "In DD-r²SCAN the level stops moving along the line before it reaches the conduction band. An excited state, which an extended curve may follow, or other motions could still take it there, so this doesn't show that electrons are captured slowly.", "In DD-r²SCAN the curves leave out one or more points at or between the minima, from where the energy or slope breaks from their trend, so barriers beyond that are less sure.", "In DD-r²SCAN part of the carrier's orbital lies far from the defect's middle, so its values may depend on the cell's size.", "In r²SCAN the carrier changes its orbital on the defect between the minima. The curves keep to one orbital, so barriers beyond that change are less sure.", "In r²SCAN the carrier's orbital reaches across much of the cell, so its values may depend on the cell's size."]}, "run_times": ["HSE06 relaxation and search for lower electronic states in our DFT code, 3 runs (216 atoms): 33 to 61 s each on one H200.", "HSE06 in our DFT code: both charges' relaxations, the points of both curves, and the searches for lower electronic states (216 atoms): 359 s on one H200.", "HSE06 relaxation of the perfect supercell, and band edges in the primitive cell, in our DFT code (216 atoms): 15 s on one H100.", "HSE06 electron–phonon couplings with the band edges in our DFT code (216 atoms): 234 s on one H200.", "DD-r²SCAN in our DFT code: both charges' relaxations, the points of both curves, and the searches for lower electronic states (216 atoms): 675 s on one H200.", "DD-r²SCAN relaxation of the perfect supercell, and band edges in the primitive cell, in our DFT code (216 atoms): 24 s on one H200.", "HISS in our DFT code: both charges' relaxations, the points of both curves, and the searches for lower electronic states (216 atoms): 370 s on one H200.", "HISS relaxation of the perfect supercell, and band edges in the primitive cell, in our DFT code (216 atoms): 36 s on one H200.", "r²SCAN in our DFT code: both charges' relaxations, the points of both curves, and the searches for lower electronic states (216 atoms): 3,787 s on 32 vCPUs (AMD EPYC).", "r²SCAN relaxation of the perfect supercell, and band edges in the primitive cell, in our DFT code (216 atoms): 103 s on 32 vCPUs (AMD EPYC)."]}